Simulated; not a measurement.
{"formula": "SrTiO3", "space_group": "P6_3/mmc", "property": "electronic permittivity and Born charges", "method": {"name": "HSE06 perturbation theory, with the ions held, on the structure from r²SCAN", "program": "dft", "known_error": "In our tests of HSE06 on 19 crystals without moments, the electronic permittivity was typically 2% from the measured one, and at worst 35% too low."}, "notes": ["The indices and the reflectance, at normal incidence, hold well below the gap and above the vibrations, and the polarisability is by Clausius and Mossotti's relation. A single permittivity is a mean over directions, and the single index and the reflectance follow from the mean electronic permittivity. The principal indices are listed lowest first, and the birefringence is their spread.", "Tensors have x along a and y in the plane of a and b, and a Born tensor is that of the atom at its site's listed position, with a row for each direction of the field. An element's sites are numbered in the structure's order.", "The remaining notes are on the crystal's structure and ground state.", "The gap in r²SCAN is typically 20 to 30% too narrow, by our tests."], "caution": "Some of these results are doubtful; see the notes after them.", "structure": {"cell": {"a": 5.576, "c": 13.743}, "sites": [["Sr", "2b", 0, 0, 0.25], ["Sr", "4f", "1/3", "2/3", 0.1037], ["Ti", "2a", 0, 0, 0], ["Ti", "4f", "1/3", "2/3", 0.6532], ["O", "6h", 0.5112, 0.0224, 0.25], ["O", "12k", 0.1644, 0.3288, 0.582]], "relaxed_in": "r²SCAN", "starting_structure": "a calculated one from the Materials Project"}, "values": {"electronic_permittivity": 4.73, "refractive_index": 2.17, "principal_refractive_indices": [2.157, 2.157, 2.206], "birefringence": 0.049, "reflectance_below_the_gap": 0.137, "electronic_polarisability_Å3_per_formula_unit": 8.15, "electronic_permittivity_tensor": [[4.65, 0, 0], [0, 4.65, 0], [0, 0, 4.87]], "born_charges_e": [{"site": "Sr1", "mean": 2.53, "tensor": [[2.58, 0, 0], [0, 2.58, 0], [0, 0, 2.43]]}, {"site": "Sr2", "mean": 2.65, "tensor": [[2.72, 0, 0], [0, 2.72, 0], [0, 0, 2.53]]}, {"site": "Ti1", "mean": 7.15, "tensor": [[7.18, 0, 0], [0, 7.18, 0], [0, 0, 7.1]]}, {"site": "Ti2", "mean": 5.72, "tensor": [[5.36, 0, 0], [0, 5.36, 0], [0, 0, 6.45]]}, {"site": "O1", "mean": -2.65, "tensor": [[-1.83, 0, 0], [0, -2.93, 0], [0, 0, -3.19]]}, {"site": "O2", "mean": -3.08, "tensor": [[-1.75, 0, 0], [0, -4.51, -1.77], [0, -1.86, -2.99]]}]}, "measured": ["Measured on SrTiO3 (perovskite, Pm-3m): electronic permittivity 5.2.", "Measured on SrTiO3 (Pm-3m): electronic permittivity 6.2 (from n squared).", "Measured on SrTiO3 (Pm-3m): refractive index 2.409 (single crystal, at 589 nm, Verneuil boule).", "Measured on SrTiO3 (Pm-3m): refractive index 2.49.", "Measured on SrTiO3 (phase not stated): size of the birefringence 0.0024 (single crystal, fully 18O-substituted, approximate low-temperature maximum, under 1.40 kV/cm along [110], rotating analyzer).", "Measured on SrTiO3 (phase not stated): size of the birefringence 0.001 (single crystal, 99% 18O-substituted, ferroelectric, approximate low-temperature maximum, zero field, rotating analyzer)."], "ground_state": {"method": "r²SCAN", "program": "dft", "energy_above_hull_meV_per_atom": 47, "magnetic_order": "none"}, "notes_on_the_results": {"notes": ["The structure's stability wasn't tested in HSE06. In r²SCAN a vibration at Γ is imaginary, at 93i cm⁻¹.", "The remaining notes are on the crystal's structure and ground state.", "The crystal lies 47 meV per atom above another structure of this formula, one from the Materials Project in space group I4/mcm."]}, "run_times": {"this_property": ["HSE06 single point (30 atoms, 32 k-points): 52 s on 16 vCPUs (AMD EPYC).", "HSE06 DFPT permittivity and Born charges with their ground state (30 atoms, 32 k-points): 7.9 min on 32 vCPUs (AMD EPYC).", "Together these used 4.5 vCPU-hours."]}}